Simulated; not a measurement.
{"formula": "ZrNiAs2", "space_group": "P4/nmm", "property": "plasma frequency and Fermi velocity", "method": {"name": "r²SCAN", "program": "The DFT code and BoltzTraP2 26.3.1", "known_error": "In our tests on 28 metals, its plasma frequencies missed the measured ones by 13% in the median and were mostly too high, most of all in the magnets Fe and FeSn, at 1.7 and 2.6 times the measured."}, "notes": ["BoltzTraP2 interpolated the bands from 936 irreducible k-points. The sums over the Fermi surface are at 300 K, without spin–orbit coupling. The plasma frequency is Drude's, unscreened. All electrons are taken to have one mean free path λ, which isn't calculated. Correlations that make electrons heavier are left out."], "structure": {"origin_choice": 2, "cell": {"a": 3.8, "c": 9.01}, "sites": [["Zr", "2c", 0.25, 0.25, 0.2621], ["Ni", "2a", 0.75, 0.25, 0], ["As", "2b", 0.75, 0.25, 0.5], ["As", "2c", 0.25, 0.25, 0.843]], "relaxed_in": "r²SCAN", "starting_structure": "a calculated one from the Alexandria database"}, "values": {"plasma_frequency_eV": 4.3, "rms_fermi_velocity_1e5_m_per_s": 6.37, "resistivity_times_mean_free_path_1e-16_ohm_m2": 18.3, "lowest_plasma_frequency_eV": 2.74, "highest_plasma_frequency_eV": 4.9, "resistivity_times_mean_free_path_along_best_axis_1e-16_ohm_m2": 14.4, "resistivity_times_mean_free_path_along_worst_axis_1e-16_ohm_m2": 40.4}, "ground_state": {"method": "r²SCAN", "program": "dft", "energy_above_hull_meV_per_atom": 27, "magnetic_order": "none"}, "notes_on_the_results": {"notes": ["The plasma frequency is 4.90 eV in the ab plane and 2.74 along c, with a root mean square of 4.30. On their own k-mesh, these sums have 0.28 states per eV and atom at the Fermi level.", "The resistivity times λ is 14.4 × 10⁻¹⁶ Ω m² in the ab plane and 40.4 along c, with a harmonic mean of 18.3."]}, "run_times": {"this_property": ["r²SCAN single point with band energies, 2 runs (8 atoms, 300 k-points): 14 s (bands at 72 k-points) and 15 s (bands at 147 k-points) on 4 vCPUs (AMD EPYC).", "r²SCAN single point with band energies, 5 runs (8 atoms, 300 k-points): from 8 s (bands at 360 k-points) to 13 s (bands at 320 k-points) on 16 vCPUs (AMD EPYC), summing to 56 s.", "BoltzTraP2, band interpolation and Boltzmann transport, 4 runs (8 atoms, 6 bands): from 7 s (360 irreducible k-points) to 11 s (936 irreducible k-points) on 4 vCPUs (AMD EPYC), summing to 36 s.", "Together these used 19 vCPU-minutes."]}}